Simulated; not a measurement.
{"material": "amorphous Si₄O₅N₂", "defect": "F in place of O", "method": "These results are calculated by density functional theory, in the hybrid HSE06 unless a key names another functional. The film is modelled by 6 periodic cells, with no surface, which were chosen from 32 for a low energy, a wide gap and few dangling bonds. First learned NEP potentials quenched them from the melt at about 4 K/ps and a chosen density, with springs against gas molecules, and the learned PET-MAD-S 1.6 annealed those. r²SCAN then aged each by keeping whichever of over 100 local disturbances lowered it, and r²SCAN+rVV10 relaxed it to zero stress. Plain r²SCAN then relaxed its atoms once more. Each site is a random O atom of a cell. The film only relaxes about the defect, and isn't melted or annealed with it, so an impurity that was there during growth may be bonded otherwise. Our plane-wave PAW DFT code relaxed each charge at fixed volume and spin, first in r²SCAN (500 eV) from distorted starts and from the neighbouring charges' structures, and then in HSE06 (450 eV) from the best of those, at the k-point (¼, ¼, ¼), with Γ too for the band edges. Spin–orbit coupling and zero-point motion are left out. Charged cells have Kumagai and Oba's correction, and vertical levels that of Gake et al., both in our own code, with the film's dielectric constants from perturbation theory in r²SCAN, at Γ in one to three of its cells.", "known_error": "In our tests, mostly on vacancies, H and main-group guests in oxides and nitrides, a site's thermodynamic level in HSE06 moved by 0.05 eV in VASP at the same structures (root mean square), by 0.2 in a cell four times as large, and by 0.2 with 60% more starts, which moved a mean of six sites by 0.1. Most hardly moved, and a few by 1 eV or more. Those starts moved HSE06's vertical levels by 0.4 eV, and formation energies in both HSE06 and r²SCAN by 0.2, apart from two sites in Si₃N₄. Where we compared them, HSE06's gaps of such cells lay from about 1.5 eV under measured ones (SiO₂ and AlN) to about 1 over (Nb₂O₅), so whether a level near an edge is in a real film's gap isn't settled.", "check_against_measurements": "We found no measured level of an identified defect in an amorphous nitride. In HSE06, eleven vertical levels in amorphous oxides were 0.9 eV from measured absorption, photoemission and detrapping energies (root mean square), which misses our bar of 0.6, though an absorption also has the attraction that these leave out. The error in a change was 1.2 eV, against 2.1 for predicting none. HSE06's thermodynamic levels in two silicate glasses failed against redox potentials in melts: under 80% of pairs were in order, and changes were worse than predicting none. A melt compensates each charge and these cells don't, and the errors follow the defect's charge, by about 1 eV for each unit.", "warnings": ["Some of these results are doubtful; see the notes after them."], "definitions": "A level is the Fermi level at which two relaxed charges are equal in energy, whatever barrier lies between them. A vertical level keeps the atoms of its first charge, and has no attraction between electron and hole. Each method's edges are its own highest filled and lowest empty levels of the same cell with nothing added. They can be tail states, and they and the film's own traps can lie on the miscoordinated atoms that a fast quench leaves. U is the level at which a charge gains an electron less that at which it loses one. It is given only at sites where every carrier is on or beside the defect, so its mean needn't be the difference of the mean levels. A carrier counts as spread if under about half of it lies in a sphere of 15 atoms' volume. So small a cell can't hold a shallow, hydrogen-like state. A state with no unpaired electron is spin-restricted. Each method has its own state of each charge, which is the lowest that it found, except that one with a spread carrier has to be 0.7 eV lower to count, and one with a carrier trapped elsewhere 0.5 eV. Charges that weren't tried can be lower, as the film itself can trap further carriers. A bond is any contact within 0.45 Å of the covalent radii's sum that no third atom bridges at over 80°. Formation energies have the Fermi level at the method's own valence edge, and exchange atoms with F₂ molecules and O₂ molecules. They leave out what the glass itself gained, where undoing the defect shows a gain. An atom's spin or share is that in its Voronoi cell.", "charges_tried": ["+1", "0", "−1"], "site": "3 of 6", "place_angstrom": [4.3, 8.2, 5.75], "bonds_of_the_O_that_was_there_in_r2scan": "Si at 1.60, Si at 1.60 Å", "the_host_cells_atoms_by_number_of_bonds_in_r2scan": {"N": {"2": 1, "3": 19}, "O": {"2": 49, "3": 1}, "Si": {"4": 40}}, "structure_before_relaxing_made_from_the_r2scan_host": {"lattice_angstrom": [[11.6, 0.267, -0.137], [0.267, 11.379, 0.111], [-0.137, 0.111, 11.269]], "positions_angstrom": {"N1": [10.66, 8.31, 9.76], "N2": [6.32, 10.65, 8.86], "N3": [9.03, 11.58, 1.66], "N4": [0.38, 2.73, 5.43], "N5": [5.75, 4.04, 0.46], "N6": [9.39, 2.13, 3.01], "N7": [0.46, 5.58, 5.05], "N8": [8.71, 9.1, 3.46], "N9": [8.63, 5.84, 7.69], "N10": [0.14, 0.65, 1.58], "N11": [6.67, 2.21, 2.33], "N12": [10.75, 4.31, 6.97], "N13": [6.75, 9.85, 6.01], "N14": [4.08, 11.04, 10.7], "N15": [3.14, 1.03, 8.37], "N16": [11.04, 7.17, 7.24], "N17": [11.23, 8.55, 4.75], "N18": [7.51, 11.49, 4.0], "N19": [1.23, 5.93, 2.29], "N20": [3.11, 2.29, 5.88], "O21": [8.53, 3.52, 9.01], "O22": [10.58, 6.41, 0.52], "O23": [11.06, 1.41, 7.45], "O24": [10.73, 4.4, 2.2], "O25": [3.9, 9.74, 8.29], "O26": [10.17, 6.84, 2.97], "O27": [8.75, 8.47, 7.62], "O28": [2.94, 11.08, 1.73], "O29": [3.9, 3.63, 8.17], "O30": [2.16, 3.85, 3.79], "O31": [10.66, 10.77, 3.22], "O32": [3.96, 5.94, 7.03], "O33": [4.07, 2.56, 1.99], "O34": [8.33, 3.08, 0.31], "O35": [1.47, 10.13, 3.6], "O36": [3.3, 7.2, 0.8], "O37": [1.34, 1.04, 10.48], "O38": [1.55, 10.59, 7.69], "O39": [4.62, 1.1, 4.02], "O40": [4.81, 9.13, 1.45], "O41": [5.85, 6.69, 0.59], "O42": [3.05, 4.59, 0.67], "O43": [1.83, 1.27, 3.64], "O44": [1.87, 7.54, 6.35], "O45": [5.56, 0.97, 6.52], "O46": [10.76, 10.06, 7.71], "O47": [6.25, 8.66, 4.02], "O48": [3.63, 11.07, 6.06], "O49": [3.56, 2.44, 10.71], "O50": [9.65, 4.41, 4.5], "O51": [1.16, 6.38, 10.83], "O52": [8.02, 4.45, 2.36], "O53": [11.61, 11.2, 5.51], "O54": [8.81, 10.16, 10.03], "O55": [7.75, 1.23, 9.98], "O56": [11.31, 10.87, 10.62], "O57": [6.25, 4.62, 7.84], "O58": [5.22, 0.18, 1.65], "O59": [1.4, 2.96, 7.97], "O60": [4.95, 8.57, 10.26], "O61": [7.26, 5.57, 10.06], "O62": [10.77, 5.58, 9.39], "O63": [6.6, 7.23, 6.44], "O64": [3.04, 6.22, 4.48], "O65": [4.67, 5.67, 9.63], "O66": [10.1, 9.19, 1.02], "O67": [8.22, 11.56, 7.68], "O68": [10.29, 2.01, 10.48], "O69": [8.93, 7.15, 5.3], "Si70": [2.94, 1.07, 10.08], "Si71": [4.12, 3.39, 0.61], "Si72": [5.16, 1.51, 2.57], "Si73": [10.22, 0.91, 2.2], "Si74": [3.32, 6.95, 5.93], "Si75": [3.11, 10.95, 7.59], "Si76": [11.1, 5.98, 1.97], "Si77": [7.33, 9.91, 4.32], "Si78": [1.48, 0.11, 2.59], "Si79": [4.7, 5.01, 8.13], "Si80": [7.89, 1.13, 2.8], "Si81": [7.65, 4.85, 8.64], "Si82": [8.73, 2.47, 10.25], "Si83": [4.25, 1.02, 5.56], "Si84": [11.66, 11.25, 7.12], "Si85": [5.82, 5.58, 10.8], "Si86": [10.34, 5.67, 7.84], "Si87": [4.74, 7.85, 0.46], "Si88": [5.88, 8.44, 5.6], "Si89": [10.32, 8.54, 8.07], "Si90": [9.41, 10.02, 2.23], "Si91": [8.19, 7.19, 6.76], "Si92": [10.2, 9.68, 10.7], "Si93": [9.71, 7.88, 4.1], "Si94": [9.41, 3.85, 3.0], "Si95": [1.88, 2.52, 4.67], "Si96": [2.24, 5.98, 0.85], "Si97": [0.07, 2.6, 7.14], "Si98": [2.92, 2.53, 7.57], "Si99": [11.06, 4.46, 5.28], "Si100": [11.49, 0.99, 10.96], "Si101": [11.18, 6.78, 10.39], "Si102": [7.14, 3.5, 1.34], "Si103": [1.76, 5.41, 3.88], "Si104": [6.72, 11.09, 7.17], "Si105": [0.36, 7.08, 5.94], "Si106": [4.88, 10.02, 9.55], "Si107": [7.88, 11.23, 9.26], "Si108": [11.73, 10.12, 4.33], "Si109": [4.36, 10.63, 1.11], "F110": [4.3, 8.2, 5.75]}}, "gap_in_hse06_ev": 5.06, "gap_in_r2scan_ev": 4.09, "levels": [{"charges": "+1/0", "above_valence_edge_in_hse06_ev": 2.93, "below_conduction_edge_in_hse06_ev": 2.13, "above_valence_edge_in_r2scan_ev": 2.21, "notes_on_hse06": ["Here the spin changes on the atoms beside the F, and hardly on the F itself."]}, {"charges": "0/−1", "above_valence_edge_in_hse06_ev": 3.62, "below_conduction_edge_in_hse06_ev": 1.44, "above_valence_edge_in_r2scan_ev": 2.44, "notes_on_hse06": ["Here the spin changes on the atoms beside the F, and hardly on the F itself."]}], "vertical_levels": [{"from_charge": "0", "to_charge": "+1", "above_valence_edge_in_hse06_ev": 0.52, "below_conduction_edge_in_hse06_ev": 4.54}, {"from_charge": "0", "to_charge": "−1", "above_valence_edge_in_hse06_ev": 5.23, "below_conduction_edge_in_hse06_ev": -0.17, "notes_on_hse06": ["Here it lies within the conduction band."]}], "u_by_charge_in_hse06_ev": {"0": 0.69}, "states_in_hse06": [{"charge": "+1", "unpaired_electrons": 0, "lowest_of_the_charges_tried_at_fermi_levels": "below 2.93 eV", "formation_energy_in_hse06_ev": -0.08, "formation_energy_in_r2scan_ev": 0.6, "correction_included_in_hse06_ev": 0.35, "bonds_of_the_added_F": "Si at 1.73, Si at 1.73 Å", "unpaired_electrons_tried_in_either_method": [0], "starts": {"HSE06": 1, "r²SCAN": 9}, "largest_force_ev_per_angstrom": 0.041, "relaxed_positions_of_atoms_that_moved_over_0.15_angstrom": {"Si74": [3.23, 6.8, 5.95]}}, {"charge": "0", "unpaired_electrons": 1, "carriers": "on or beside the defect", "lowest_of_the_charges_tried_at_fermi_levels": "above 2.93 eV and below 3.62 eV", "formation_energy_in_hse06_ev": 2.85, "formation_energy_in_r2scan_ev": 2.81, "bonds_of_the_added_F": "Si at 1.58 Å", "atoms_with_most_spin": [{"atom": "Si88", "spin": 0.6, "from_the_added_atom_angstrom": 2.2, "bonds": "O at 1.67, O at 1.67, N at 1.74 Å"}, {"atom": "N13", "spin": 0.1, "from_the_added_atom_angstrom": 3.8, "bonds": "Si at 1.68, Si at 1.74, Si at 1.76 Å"}], "other_minima": [{"uncorrected_energy_over_this_in_hse06_ev": -0.08, "unpaired_electrons": 1, "carriers": "some trapped elsewhere in the film"}, {"uncorrected_energy_over_this_in_hse06_ev": 2.31, "unpaired_electrons": 1, "carriers": "some trapped elsewhere in the film"}], "unpaired_electrons_tried_in_either_method": [1], "starts": {"HSE06": 3, "r²SCAN": 11}, "largest_force_ev_per_angstrom": 0.033, "relaxed_positions_of_atoms_that_moved_over_0.15_angstrom": {"N13": [7.24, 9.99, 6.13], "O30": [1.99, 3.68, 3.68], "O43": [1.82, 1.12, 3.71], "O44": [1.86, 7.4, 6.26], "O47": [6.17, 8.93, 4.28], "O55": [7.73, 1.26, 10.17], "O63": [6.6, 7.37, 6.55], "O64": [3.02, 5.9, 4.45], "O67": [8.29, 11.8, 7.85], "Si74": [3.25, 6.72, 5.81], "Si88": [5.99, 8.79, 5.93], "Si103": [1.67, 5.25, 3.81], "Si104": [6.89, 11.22, 7.21], "F110": [4.12, 7.94, 5.28]}}, {"charge": "−1", "unpaired_electrons": 0, "carriers": "on or beside the defect", "lowest_of_the_charges_tried_at_fermi_levels": "above 3.62 eV", "formation_energy_in_hse06_ev": 6.48, "formation_energy_in_r2scan_ev": 5.25, "correction_included_in_hse06_ev": 0.25, "bonds_of_the_added_F": "Si at 1.57 Å", "shortest_new_or_shortened_unbridged_contacts_between_the_films_cations": ["Si74–Si105 at 2.29 Å"], "other_minima": [{"uncorrected_energy_over_this_in_hse06_ev": -0.44, "unpaired_electrons": 2, "carriers": "some trapped elsewhere in the film"}, {"uncorrected_energy_over_this_in_hse06_ev": 1.34, "unpaired_electrons": 2}], "unpaired_electrons_tried_in_either_method": [0, 2], "starts": {"HSE06": 3, "r²SCAN": 21}, "largest_force_ev_per_angstrom": 0.023, "relaxed_positions_of_atoms_that_moved_over_0.15_angstrom": {"N7": [0.3, 5.49, 5.0], "N15": [3.45, 1.26, 8.49], "O21": [8.34, 3.52, 8.98], "O29": [3.63, 3.97, 7.88], "O30": [2.21, 3.92, 3.93], "O32": [3.76, 6.42, 7.22], "O33": [4.13, 2.69, 2.16], "O38": [1.67, 10.82, 7.65], "O42": [3.1, 4.69, 0.81], "O44": [2.43, 8.71, 6.4], "O46": [10.92, 9.97, 7.73], "O47": [6.42, 8.65, 3.95], "O48": [3.71, 10.89, 5.86], "O49": [3.49, 2.48, 10.93], "O57": [6.08, 4.83, 7.83], "O64": [2.81, 6.44, 4.65], "Si74": [2.66, 7.1, 6.19], "Si75": [2.97, 10.1, 7.04], "Si79": [4.51, 5.25, 8.11], "Si81": [7.51, 4.89, 8.63], "Si88": [6.07, 8.41, 5.51], "Si105": [0.39, 6.92, 6.0], "F110": [4.53, 8.15, 5.48]}}], "notes_on_the_results": {"warnings": ["HSE06 often shares a hole between two O in silica, as at five of our six sites of Al there, where spin resonance finds it on one."]}}